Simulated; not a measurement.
{"formula": "Zn8Se7S", "space_group": "F-43m", "property": "point defect", "of": {"defect": "Se on S's site"}, "method": {"name": "HSE06 supercell at one k-point, with the atoms relaxed from where r²SCAN left them after a search in PBEsol, and corrected for its size, with r²SCAN's changes of energy in a larger supercell of 128 atoms", "program": "VASP 6.6.1, with our DFT code for the band gap and the permittivities, and pydefect 0.10.1 for the correction", "known_error": "This sort of defect wasn't checked systematically, but donors' levels deeper than 0.1 eV were 0.3 eV from measured ones on average, and anion vacancies' 0.5 eV; those tests had no larger supercell and no relaxation in the hybrid."}, "notes": ["An electron that might trap itself beside it wasn't sought. Only the nearest neighbours are listed, so longer bonds may be left out.", "The remaining notes are on the crystal's structure and ground state.", "The gap in r²SCAN is typically 20 to 30% too narrow, by our tests."], "caution": "Some of these results are doubtful; see the notes after them.", "structure": {"cell": {"a": 11.264}, "sites": [["Zn", "16e", 0.1252, 0.1252, 0.1252], ["Zn", "16e", 0.6216, 0.6216, 0.6216], ["Se", "4a", 0, 0, 0], ["Se", "24g", 0.5006, 0.25, 0.25], ["S", "4b", 0.5, 0.5, 0.5]], "relaxed_in": "r²SCAN", "starting_structure": "an ordered model of a disordered alloy, made by putting other elements into a structure from the Materials Project or the Crystallography Open Database and relaxing it with the learned potential PET-OMat"}, "values": {"host_band_gap_eV": 2.46, "stable_charges": [0], "transition_levels": []}, "ground_state": {"method": "r²SCAN", "program": "our DFT code", "energy_above_hull_meV_per_atom": 5, "magnetic_order": "none"}, "notes_on_the_results": {"notes": ["Charges from +2 to −2 were calculated, in a supercell of 64 atoms whose images lie 11.3 Å apart. There, at one mean-value k-point, away from Γ, VASP relaxed 13 defect structures with PBEsol, and then, with r²SCAN, the best at each charge that the defect held. A relaxation stops, often at its first step in the second functional, once it is predicted to gain under 4 meV more in the first or 8 meV in the second, and that gain is counted. One that runs out of steps may have up to 50 meV left. The size correction (after Kumagai and Oba) uses a static permittivity of 9.4.", "VASP then relaxed the perfect cell and one of the defect's structures in HSE06, on the same lattice. The perfect cell's atoms moved by up to 0.01 Å, which gained 0.00 eV, and the defect's structures were given the same moves beforehand. The valence-band top is the perfect cell's highest level, moved by r²SCAN's step from its k-point to the true top. The gap of 2.46 eV is HSE06's by our DFT code on r²SCAN's structure, less the 0.01 eV by which relaxing narrowed it at the cell's k-point.", "With r²SCAN, VASP also relaxed the states that are stable or nearly so in a larger supercell, of 128 atoms whose images lie 15.9 Å apart, and corrected them likewise. That changed their energies by 0.00 eV at 0. HSE06 wasn't run in that cell, and its energies at those charges are given the same changes.", "The defect is neutral at every Fermi level, with no level found in the gap. No positive state was found to be stable in the gap. No negative state was found to be stable in the gap.", "Counting from the valence-band top, the study from r²SCAN's energies, in HSE06's gap of 2.47 eV on r²SCAN's structure, has no level in the gap.", "At a charge of 0, it has 4 Zn at 2.46 Å, where S had 4 Zn at 2.37 Å.", "The defect's own relaxation in HSE06 gained 0.00 eV at 0.", "HSE06 often makes so wide a gap too narrow, by a few tenths of an eV or, in the widest, by over 2 eV, so levels may lie further from one edge or both than is given, and one just inside the true gap may be missed."]}, "run_times": {"this_property": ["Our DFT code, r²SCAN single point (16 atoms, 3×3×3 k-mesh): 11 s on 4 vCPUs (AMD EPYC).", "Our DFT code, HSE06 single point with band energies (16 atoms, 3×3×3 k-mesh, bands at 1 k-point): 40 s on 16 vCPUs (AMD EPYC).", "Our DFT code, r²SCAN single point with band energies (16 atoms, 4×4×4 k-mesh, bands at 4 k-points): 17 s on 4 vCPUs (AMD EPYC).", "Our DFT code, r²SCAN DFPT Γ-point phonons, permittivity and Born charges with their ground state (16 atoms, 4×4×4 k-mesh, further k-points of its own for the field's response): 63 s on 16 vCPUs (AMD EPYC).", "pydefect, finite-size charge corrections, 12 runs: 1 to 3 s each on 4 vCPUs, summing to 25 s.", "Its runs, timed or not, include those on the perfect crystal, and the semilocal search for the defect's structures."]}}